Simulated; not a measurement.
{"formula": "C22H28MnN6O10S2", "space_group": "P-1", "property": "effective masses", "method": {"name": "r²SCAN+rVV10 without spin–orbit coupling or phonons, as the bare bands' conductivity masses, averaged over each edge's carriers at 300 K", "program": "The DFT code and BoltzTraP2 26.3.1"}, "notes": ["A carrier's mass is the harmonic mean over directions.", "The distance to the next band is the least at one k-point, among the states within 0.1 eV of the edge.", "A density-of-states mass is that of one band with both spins which would hold as many carriers.", "The moments are held in their order, which a real crystal may have lost at 300 K. Another order, even of nearly the same energy, can halve or double a heavy mass.", "Values are capped at 50 mₑ. A heavier mass is only rough, and the interpolation's noise can make it far too light.", "Coordinates of k are in the reciprocal axes of the conventional cell.", "The remaining notes are on the crystal's structure and ground state.", "Without a U, the gap in r²SCAN+rVV10 of a compound with moments on an open d shell can be several times too narrow.", "r²SCAN+rVV10 can choose the wrong magnetic order, or give one to a crystal that really has none."], "caution": "Some of these results are doubtful; see the notes after them.", "values": {"electron_mass_mₑ": 5.4, "electron_masses_by_direction_mₑ": {"at 11° from the normal to the bc plane": 3.0, "at 3° from c": 6.1, "normal to the ac plane": 20}, "electron_density_of_states_mass_mₑ": 4.1, "effective_density_of_conduction_states_at_300_K_per_cm3": 2.1e+20, "conduction_bottom_at": "zone-boundary point k = (0.5, 0.5, 0.5)", "distance_to_the_next_conduction_band_of_its_spin_eV": 0.26, "distance_to_the_conduction_bottom_of_the_other_spin_eV": 0.0, "hole_mass_mₑ": "over 50", "hole_masses_by_direction_mₑ": {"at 14° from b": "over 50", "at 19° from the normal to the bc plane": "over 50", "normal to the ab plane": "over 50"}, "hole_density_of_states_mass_mₑ": 11, "effective_density_of_valence_states_at_300_K_per_cm3": 9.6e+20, "valence_top_at": "zone-boundary point k = (0.5, 0, 0.5)", "distance_to_the_next_valence_band_of_its_spin_eV": 0.36, "distance_to_the_valence_top_of_the_other_spin_eV": 1.6}, "structure": {"cell": {"a": 8.19, "b": 9.073, "c": 9.331, "alpha": 87.88, "beta": 77.31, "gamma": 78.54}, "sites": [["N", "2i", 0.0756, 0.7511, 0.0213], ["N", "2i", 0.2786, 0.6381, 0.387], ["N", "2i", 0.5024, 0.5604, 0.7296], ["H", "2i", 0.0107, 0.4646, 0.2522], ["H", "2i", 0.0728, 0.2257, 0.3543], ["H", "2i", 0.1053, 0.2649, 0.7898], ["H", "2i", 0.1128, 0.7165, 0.5439], ["H", "2i", 0.085, 0.908, 0.7085], ["H", "2i", 0.2319, 0.9814, 0.742], ["H", "2i", 0.267, 0.3344, 0.0797], ["H", "2i", 0.2677, 0.7452, 0.836], ["H", "2i", 0.2831, 0.065, 0.1082], ["H", "2i", 0.2712, 0.8485, 0.2937], ["H", "2i", 0.3483, 0.0036, 0.9395], ["H", "2i", 0.3976, 0.1215, 0.5425], ["H", "2i", 0.4732, 0.2327, 0.906], ["H", "2i", 0.4425, 0.7833, 0.5517], ["Mn", "1a", 0, 0, 0], ["C", "2i", 0.0058, 0.6735, 0.1355], ["C", "2i", 0.0714, 0.5239, 0.1592], ["C", "2i", 0.2145, 0.4509, 0.0607], ["C", "2i", 0.2131, 0.6805, 0.9269], ["C", "2i", 0.2881, 0.5303, 0.941], ["C", "2i", 0.3393, 0.7323, 0.2852], ["C", "2i", 0.3624, 0.4947, 0.373], ["C", "2i", 0.4243, 0.126, 0.3082], ["C", "2i", 0.4399, 0.4646, 0.83], ["C", "2i", 0.4287, 0.1989, 0.4521], ["C", "2i", 0.5184, 0.3131, 0.8264], ["O", "2i", 0.0498, 0.7592, 0.6403], ["O", "2i", 0.107, 0.9923, 0.7628], ["O", "2i", 0.2556, 0.0136, 0.0271], ["O", "2i", 0.2908, 0.155, 0.2592], ["O", "2i", 0.4425, 0.966, 0.7496], ["S", "2i", 0.278, 0.3716, 0.5054]], "relaxed_in": "r²SCAN+rVV10", "starting_structure": "a measured one from the Crystallography Open Database"}, "ground_state": {"method": "r²SCAN+rVV10", "program": "dft", "energy_above_hull_meV_per_atom": 178, "magnetic_order": "ferromagnetic", "kind_of_order_is_decided_in_this_method": false}, "notes_on_the_results": {"notes": ["Holes, whose edge lies at the zone-boundary point k = (0.5, 0, 0.5): 140 mₑ at 14° from b, 220 at 19° from the normal to the bc plane and 5500 normal to the ab plane, with a harmonic mean of 250. Their density-of-states mass, that of one band with both spins which would hold as many carriers as all their valleys do, is 11.4 mₑ. At the edge's own wavevector, the next band of its spin lies 0.37 eV lower. Among the states within 0.1 eV of the edge, that vertical distance falls to about 0.36 eV. The other spin's edge lies about 1.60 eV lower.", "The gap of these bands, 1.04 eV, is well under HSE06's, 2.69, so their edges may be other states than the real ones, or have other shapes.", "The remaining notes are on the crystal's structure and ground state.", "Its volume ends 5% smaller than in the measured structure from which it began. The calculation leaves out thermal and zero-point expansion.", "The magnetic order is undecided, since the lowest states are too close to rank with confidence. The spins lie 8.2 Å or more apart and hardly couple, so they would be paramagnetic at all but the lowest temperatures."], "on_the_method": {"known_error": "We have no test on magnets or on crystals of molecules or on bands as narrow as its electrons' and holes', whose masses depend strongly on the functional, and whose real carriers often hop as small polarons."}}, "run_times": {"this_property": ["r²SCAN+rVV10 single point with band energies, 5 runs (69 atoms, 80 k-points, spin-polarised): from 2.2 min (bands at 320 k-points) to 4.0 min (bands at 274 k-points) on 16 vCPUs, summing to 14 min.", "BoltzTraP2, band interpolation and Boltzmann transport (69 atoms, 6 bands, 284 irreducible k-points): 2 s on 4 vCPUs (AMD EPYC).", "Together these used 3.7 vCPU-hours."]}}